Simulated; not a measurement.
{"formula": "CaY2Mg", "space_group": "P4mm", "property": "plasma frequency and Fermi velocity", "method": {"name": "r²SCAN", "program": "The DFT code and BoltzTraP2 26.3.1", "known_error": "In our tests on 28 metals, its plasma frequencies missed the measured ones by 13% in the median and were mostly too high, most of all in the magnets Fe and FeSn, at 1.7 and 2.6 times the measured."}, "notes": ["BoltzTraP2 interpolated the bands from 385 irreducible k-points. The sums over the Fermi surface are at 300 K, without spin–orbit coupling. The plasma frequency is Drude's, unscreened. All electrons are taken to have one mean free path λ, which isn't calculated. Correlations that make electrons heavier are left out.", "These are the figures of the magnetic order that is given, and can change much with that order.", "The remaining notes are on the crystal's structure and ground state.", "r²SCAN can give a metal moments that are too large, or that the real one lacks, and can choose the wrong order."], "caution": "The crystal's structure or ground state is in some doubt; see the notes after the results.", "values": {"plasma_frequency_eV": 2.4, "rms_fermi_velocity_1e5_m_per_s": 2.94, "resistivity_times_mean_free_path_1e-16_ohm_m2": 27.1, "lowest_plasma_frequency_eV": 2.13, "highest_plasma_frequency_eV": 2.53, "resistivity_times_mean_free_path_along_best_axis_1e-16_ohm_m2": 25.9, "resistivity_times_mean_free_path_along_worst_axis_1e-16_ohm_m2": 29.7, "spin_polarisation_of_current_percent": 0}, "structure": {"cell": {"a": 3.696, "c": 9.606}, "sites": [["Ca", "1a", 0, 0, 0], ["Y", "1a", 0, 0, 0.4519], ["Y", "1b", 0.5, 0.5, 0.7019], ["Mg", "1b", 0.5, 0.5, 0.234]], "relaxed_in": "r²SCAN", "starting_structure": "a calculated one from the Alexandria database"}, "ground_state": {"method": "r²SCAN", "program": "dft", "energy_above_hull_meV_per_atom": 56, "magnetic_order": "ferromagnetic", "kind_of_order_is_decided_in_this_method": false}, "notes_on_the_results": {"notes": ["The plasma frequency is 2.53 eV in the ab plane and 2.13 along c, with a root mean square of 2.40.", "The resistivity times λ is 25.9 × 10⁻¹⁶ Ω m² in the ab plane and 29.7 along c, with a harmonic mean of 27.1.", "The mean plasma frequency is 1.70 eV for the majority spin and 1.70 eV for the minority spin, which add in squares. In these sums the two spins have 0.32 and 0.52 states per eV and atom, with root-mean-square velocities of 3.36 and 2.64 × 10⁵ m/s. With one relaxation time, the current's spin polarisation is 0%.", "The remaining notes are on the crystal's structure and ground state.", "The magnetic order is undecided, since the lowest states are too close to rank with confidence."]}, "run_times": {"this_property": ["r²SCAN single point with band energies, 5 runs (4 atoms, 1,600 k-points, spin-polarised): from 27 s (bands at 164 k-points) to 32 s (bands at 320 k-points) on 16 vCPUs (AMD EPYC), summing to 2.4 min.", "BoltzTraP2, band interpolation and Boltzmann transport, 3 runs (4 atoms, 9 bands): from 4 s (72 irreducible k-points) to 7 s (385 irreducible k-points) on 4 vCPUs (AMD EPYC), summing to 17 s.", "Together these used 39 vCPU-minutes."]}}